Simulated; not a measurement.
{"formula": "CaEu(CN2)Br2", "space_group": "Cm", "property": "Mössbauer parameters", "of": {"nucleus": "151Eu"}, "method": {"name": "r²SCAN", "program": "dft", "known_error": "In our tests its isomer shifts missed 26 measured ones by 1.3 mm/s on average, of a range of 14."}, "notes": ["The parameters are for atoms at rest. Velocities are for the γ ray of 21.54 keV. The coupling is eQVzz, for the ground level's tabulated quadrupole moment Q of +903 mb (Stone, IAEA, INDC(NDS)-0833, 2021).", "The isomer shift is against EuF₃, from the density at the nucleus by a straight line that is fitted to the measured shifts of 26 sites. It spreads the shifts of Eu(II) about half as widely again as they are measured. For Eu(III) it has held only in oxides and a fluoride. Beside Cl and Br, r²SCAN left that ion partly divalent, and its shift 4 mm/s too low. We haven't compared this nucleus's calculated couplings with measured ones.", "Spin–orbit coupling is left out, which can move the gradients at and beside Eu. In our tests it moved some heavy elements' by next to nothing, and Bi's in Bi₂Se₃ by over half.", "The gradients are those of the magnetic state, whose order, uneven filling of the orbitals or slight distortion can give a site a gradient or an asymmetry that the structure's symmetry forbids.", "Where the asymmetry is near 1, the signs and Vzz's axis say little.", "The remaining notes are on the crystal's structure and ground state.", "r²SCAN can make the volume of a compound of divalent Eu 5% too small.", "r²SCAN puts europium's filled 4f states too high, so the real gap may be much wider than r²SCAN's.", "r²SCAN can choose the wrong magnetic order, or give one to a crystal that really has none."], "caution": "The crystal's structure or ground state is in some doubt; see the notes after the results.", "values": {"sites": {"Eu": {"isomer_shift_mm_per_s": -13.3, "quadrupole_coupling_mm_per_s": -4.41, "Vzz_1e21_V_per_m2": -3.51, "asymmetry": 0.96, "Vzz_axis": "along b"}}}, "structure": {"cell": {"a": 9.731, "b": 4.164, "c": 7.41, "beta": 97.51}, "sites": [["Ca", "2a", 0, 0, 0], ["Eu", "2a", 0.3673, 0, 0.5746], ["C", "2a", 0.686, 0, 0.7989], ["N", "2a", 0.5696, 0, 0.8469], ["N", "2a", 0.8025, 0, 0.7514], ["Br", "2a", 0.0585, 0, 0.434], ["Br", "2a", 0.3134, 0, 0.1347]], "relaxed_in": "r²SCAN", "starting_structure": "a calculated one from the Open Quantum Materials Database"}, "ground_state": {"method": "r²SCAN", "program": "dft", "energy_above_hull_meV_per_atom": 14, "magnetic_order": "ferromagnetic", "kind_of_order_is_decided_in_this_method": false}, "notes_on_the_results": {"notes": ["No hyperfine field is given, since in our tests at Eu and Gd its contact part was 3 to 8 times the whole measured field.", "The remaining notes are on the crystal's structure and ground state.", "The magnetic order is undecided, since the lowest states are too close to rank with confidence.", "The gap depends on the order: in r²SCAN and on the same k-points, another state, with opposed spins and no net moment, has a gap that is 0.08 eV wider."]}, "run_times": {"this_property": ["r²SCAN single point with electric field gradients (7 atoms, 288 k-points, spin-polarised): 29 s on 16 vCPUs (Intel Xeon)."]}}